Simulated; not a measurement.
{"formula": "MnTe", "space_group": "F-43m", "property": "piezoelectric response", "method": {"name": "r²SCAN+rVV10, from the Berry phases and stresses of strained cells, the Born charges and the vibrations at Γ, at 0 K, with those charges from Berry phases, and with the electronic permittivity in PBEsol+U (U = 3.9 eV on Mn), in its magnetic order and averaged over that order's domains", "program": "dft", "known_error": "In our tests of r²SCAN on three crystals like wurtzite, d₃₃ was 2 to 20% from the measured one, and a soft crystal's coefficients, or those whose electrons' and atoms' parts largely cancel, can be much further off; none of those tests was on a magnet."}, "notes": ["The coefficients are the independent ones of one structural domain, in Voigt's notation, with x along a and y in the plane of a and b. e is for a held strain, and d for a free crystal. Both change sign in the inverted crystal.", "The values leave out spin–orbit coupling.", "The remaining notes are on the crystal's structure and ground state.", "Without a U, the gap in r²SCAN+rVV10 of a compound with moments on an open d shell can be several times too narrow.", "With spin–orbit coupling a gap in r²SCAN+rVV10 is usually too narrow, so it needn't be nearer the real one than the gap without.", "r²SCAN+rVV10 can choose the wrong magnetic order, or give one to a crystal that really has none."], "caution": "Some of these results are doubtful; see the notes after them.", "structure": {"cell": {"a": 6.272}, "sites": [["Mn", "4a", 0, 0, 0], ["Te", "4c", 0.25, 0.25, 0.25]], "relaxed_in": "r²SCAN+rVV10", "starting_structure": "a calculated one from the Open Quantum Materials Database"}, "values": {"largest_longitudinal_e_C_per_m2": 0.03, "largest_longitudinal_d_pC_per_N": 1.1, "largest_shear_d_pC_per_N": 1.9, "size_of_hydrostatic_d_pC_per_N": 0.0, "largest_longitudinal_g_mV_m_per_N": 14.1, "largest_thickness_coupling_k2_percent": 0.0, "largest_shear_thickness_coupling_k2_percent": 0.1, "largest_clamped_film_e31f_C_per_m2": 0.03, "largest_harvesting_figure_GPa": 0.02, "e_C_per_m2": {"e14": 0.03}, "d_pC_per_N": {"d14": 1.9}, "elastic_constants_GPa": {"C11": 52.3, "C12": 37.4, "C44": 15.5}}, "measured": ["Measured on MnTe (F-43m): C11 50 GPa (film, Brillouin light scattering).", "Measured on MnTe (F-43m): C12 31 GPa (film, Brillouin light scattering).", "Measured on MnTe (F-43m): C44 14.7 GPa (film, Brillouin light scattering)."], "ground_state": {"method": "r²SCAN+rVV10", "program": "dft", "energy_above_hull_meV_per_atom": 29, "magnetic_order": "antiferromagnetic"}, "notes_on_the_results": {"notes": ["Those differ slightly, which adds to the error of any difference between the runs, and can by itself fail a check.", "Perturbation theory here doesn't take r²SCAN with spin, so the electronic permittivity, on which k² and g rest in part, is PBEsol+U's. HSE06 gave no electronic permittivity. The response to a field didn't converge with the k-points of our usual mesh, and no finer one was run. So PBEsol stood in for HSE06, with a U of 3.9 eV on Mn. In our tests PBEsol+U's value was 8 to 34% above HSE06's in seven magnets, and 81% in one with a narrow gap, so it doesn't compare well with another crystal's in HSE06.", "The longitudinal e is largest in size along [111], at +0.03 C/m². Of that, −0.72 comes from the electrons with the atoms held, and +0.75 from the atoms' shifts, which follow the vibration at 191 cm⁻¹ (70% Mn and 30% Te, by kinetic energy).", "A plate's most nearly longitudinal thickness vibration has a coupling k² of under 0.1%, however the plate is cut. A shear thickness vibration's k² is up to 0.1%, with the normal along [110]. Its motion is along (x, y, z) = (0.00, 0.00, 1.00), with an e of 0.03 C/m² in size and a stiffness at zero field of 15.5 GPa. The static permittivity along that normal is 8.7.", "In a film that its substrate holds in the plane, the transverse coefficient e₃₁,f, which is the charge on its faces for a stretch in the plane, is up to 0.03 C/m² in size, with the film's normal along [111]. The harvesting figure e₃₁,f²/ε is under 0.1 GPa.", "In size, the largest longitudinal d is 1.1 pC/N, along [111]. The largest voltage coefficient g of a plate with electrodes on its faces, which is d over the free crystal's permittivity, both along its normal, is 14.1 mV m/N, along [111]. The largest shear coefficient of any cut is 1.9 pC/N in size, with the field along [001], and the shear in the plane normal to the field. The crystal isn't polar, so an equal pressure on all sides gives no polarisation.", "No total e here reaches 0.1 C/m², and two programs' values can differ by 0.02 C/m², so e and the figures that follow from it are rough.", "For comparison, the crystal was relaxed again and calculated wholly in PBEsol, with a U of 3.9 eV on Mn, without dispersion forces. Its volume there is 3.7% larger. Its gap on the k-mesh is then 2.27 eV. That gives a largest longitudinal e of 0.05 C/m² and d of 1.8 pC/N. That relaxation, and any run in PBEsol with phonons or Berry phases, count in this record's times, but not in its values.", "The remaining notes are on the crystal's structure and ground state.", "The crystal lies 29 meV per atom above another structure of this formula, one from our own calculations in space group P4/nmm.", "Another structure of this formula, a measured one (COD 1537607) in space group P6_3/mmc, lies 17 meV per atom below the crystal.", "In its magnetic order, a distortion strains the crystal by up to 0.4%, which is averaged out in the structure that is given."]}, "run_times": {"this_property": ["r²SCAN+rVV10 finite-difference Γ-point phonons with their ground state (8 atoms, 75 k-points, spin-polarised): 26 s on one H100 GPU.", "r²SCAN+rVV10 single point with Berry-phase polarisation, 2 runs (8 atoms, spin-polarised): 17 s (5×5×5 k-mesh) and 39 s (6×6×6 k-mesh) on 4 vCPUs (Intel Xeon).", "r²SCAN+rVV10 single point with Berry-phase polarisation, 8 runs (8 atoms, spin-polarised): from 12 s (6×6×6 k-mesh) to 31 s (5×5×5 k-mesh) on 16 vCPUs, summing to 2.6 min.", "HSE06 single point (8 atoms, 16 k-points, spin-polarised): 19 s on 16 vCPUs (Intel Xeon).", "HSE06 DFPT permittivity and Born charges with their ground state (8 atoms, 16 k-points, spin-polarised): 13 min on 16 vCPUs (Intel Xeon).", "PBEsol+U single point, 3 runs (8 atoms, spin-polarised): from 8 s (36 k-points) to 23 s (147 k-points) on 4 vCPUs, summing to 43 s.", "PBEsol+U single point with band energies, 4 runs (8 atoms, 147 k-points, spin-polarised): from 12 s (bands at 3 k-points) to 51 s (bands at 39 k-points) on 4 vCPUs, summing to 2.0 min.", "PBEsol+U DFPT permittivity and Born charges with their ground state (8 atoms, 16 k-points, spin-polarised): 2.4 min on 4 vCPUs (Intel Xeon).", "PBEsol+U DFPT permittivity and Born charges with their ground state (8 atoms, 75 k-points, further k-points of its own for the field's response, spin-polarised): 28 s on 16 vCPUs (Intel Xeon).", "PBEsol+U relaxation (8 atoms, 36 k-points, spin-polarised, 5 steps): 16 s on 4 vCPUs (AMD EPYC).", "PBEsol+U DFPT Γ-point phonons, permittivity and Born charges with their ground state (8 atoms, 75 k-points, further k-points of its own for the field's response, spin-polarised): 55 s on 16 vCPUs (Intel Xeon).", "PBEsol+U single point with Berry-phase polarisation, 5 runs (8 atoms, 4×4×4 k-mesh, spin-polarised): 16 to 23 s each on 4 vCPUs (Intel Xeon), summing to 97 s.", "Together these used 5.2 vCPU-hours and 26 s of an H100."]}}